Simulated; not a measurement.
{"formula": "TiSn9O20", "space_group": "C2/m", "property": "Seebeck coefficient against doping and temperature", "of": {"carriers": "electrons"}, "method": {"name": "Boltzmann equation at a constant relaxation time, on r²SCAN's bands with spin–orbit coupling", "program": "The DFT code and BoltzTraP2 26.3.1", "known_error": "In our only tests with gaps over 1 eV in r²SCAN, on three oxides and TiCoSb, whose gaps reach 2.2 eV, it fell short of all 14 measured coefficients, typically by a third."}, "notes": ["But for a few atoms, the crystal's cell is nearly 5 copies of a smaller one. The smaller cell's bands and phonon branches are folded into this one's zone, so a gap may be direct, or a state or mode lie at Γ, only by that folding.", "BoltzTraP2 interpolated the bands from 124 k-points that symmetry leaves distinct, and misses further points near the edges by about 2 meV.", "Each mass is that of one parabolic band with as many electrons and the same conductivity or Seebeck coefficient.", "The values without an axis are for grains of all orientations side by side. In so low a symmetry the axes are the conductivity's principal ones, which are found anew at each doping and temperature.", "While one sign of carrier conducts, the coefficient depends on how the relaxation time changes with energy, and not on its length. The second set of values has scattering in proportion to the density of states, which in doped crystals missed measurements by more, nearly always falling short, and sometimes had the wrong sign.", "The highest power factor is sought among the dopings of 10¹⁷ to 10²¹ per cm³ that give the coefficient the carriers' own sign, and leave the Fermi level within 0.5 eV of the gap.", "Doping only moves the Fermi level in the static crystal's bands, which is crude at 10²¹ per cm³. Phonon drag and polarons are left out, and whether the crystal can be so doped or so heated isn't calculated.", "The remaining notes are on the crystal's structure and ground state.", "The gap in r²SCAN is typically 20 to 30% too narrow, by our tests."], "caution": "Some of these results are doubtful; see the notes after them.", "structure": {"cell": {"a": 14.379, "b": 6.705, "c": 7.425, "beta": 92.48}, "sites": [["Ti", "2a", 0, 0, 0], ["Sn", "2c", 0, 0, 0.5], ["Sn", "4i", 0.1976, 0, 0.1988], ["Sn", "4i", 0.1994, 0, 0.7015], ["Sn", "4i", 0.3992, 0, 0.4013], ["Sn", "4i", 0.4012, 0, 0.9022], ["O", "4g", 0, 0.2987, 0], ["O", "4i", 0.0565, 0, 0.2469], ["O", "4i", 0.1329, 0, 0.9428], ["O", "4i", 0.2599, 0, 0.4554], ["O", "4i", 0.338, 0, 0.1451], ["O", "4i", 0.4618, 0, 0.6567], ["O", "8j", 0.1009, 0.1946, 0.5952], ["O", "8j", 0.1999, 0.3056, 0.1976]], "relaxed_in": "r²SCAN", "starting_structure": "a calculated one from the Materials Project"}, "values": {"net_doping_per_cm3": [1e+18, 1e+19, 1e+20, 1e+21], "seebeck_coefficient_microvolt_per_K": {"300 K": [-324, -144, -39, null], "600 K": [-414, -223, -74, null], "900 K": [-470, -276, -111, null]}, "seebeck_coefficient_with_scattering_by_density_of_states_microvolt_per_K": {"300 K": [-275, -106, -22, null], "600 K": [-364, -176, -39, null], "900 K": [-417, -224, -62, null]}, "seebeck_coefficient_by_axis_microvolt_per_K": {"best conducting": {"300 K": [-324, -144, -41, null], "600 K": [-415, -224, -75, null], "900 K": [-472, -278, -112, null]}, "second": {"300 K": [-324, -144, -41, null], "600 K": [-415, -224, -77, null], "900 K": [-474, -280, -117, null]}, "third": {"300 K": [-323, -143, -37, null], "600 K": [-412, -221, -68, null], "900 K": [-465, -271, -102, null]}}, "conductivity_over_relaxation_time_1e18_per_ohm_m_s": {"300 K": [0.1, 1.0, 9.2, null], "600 K": [0.099, 0.98, 8.7, null], "900 K": [0.09, 0.88, 7.2, null]}, "conductivity_over_relaxation_time_by_axis_1e18_per_ohm_m_s": {"best conducting": {"300 K": [0.12, 1.2, 11, null], "600 K": [0.11, 1.1, 10, null], "900 K": [0.1, 1.0, 8.3, null]}, "second": {"300 K": [0.099, 0.97, 8.9, null], "600 K": [0.095, 0.94, 8.5, null], "900 K": [0.087, 0.86, 7.1, null]}, "third": {"300 K": [0.094, 0.92, 8.0, null], "600 K": [0.089, 0.88, 7.5, null], "900 K": [0.08, 0.78, 6.1, null]}}, "fermi_level_above_the_conduction_band_bottom_eV": {"300 K": [-0.03, 0.05, 0.27, null], "600 K": [-0.12, 0.02, 0.26, null], "900 K": [-0.23, -0.04, 0.21, null]}, "conductivity_mass_in_electron_masses": {"300 K": [0.27, 0.28, 0.31, null], "600 K": [0.28, 0.29, 0.32, null], "900 K": [0.31, 0.32, 0.39, null]}, "seebeck_mass_in_electron_masses": {"300 K": [0.27, 0.27, 0.28, null], "600 K": [0.27, 0.27, 0.27, null], "900 K": [0.28, 0.28, 0.29, null]}, "highest_power_factor_over_relaxation_time_1e10_W_per_m_K2_s": {"300 K": 2.1, "600 K": 5.8, "900 K": 9.6}, "doping_at_that_power_factor_per_cm3": {"300 K": 1e+19, "600 K": 3e+19, "900 K": 5e+19}, "seebeck_coefficient_at_that_power_factor_microvolt_per_K": {"300 K": -131, "600 K": -137, "900 K": -151}, "gap_of_these_bands_eV": 2.21}, "ground_state": {"method": "r²SCAN", "program": "dft", "energy_above_hull_meV_per_atom": 11, "magnetic_order": "none"}, "notes_on_the_results": {"notes": ["The bands have a gap of 2.21 eV, against a gap of 2.21 eV without spin–orbit coupling.", "Within 0.3 eV of their bottom, the conduction bands have minima at Γ (one valley).", "A null Seebeck coefficient at one doping is where the Fermi level would lie over 0.5 eV beyond the gap, which wasn't calculated."]}, "run_times": {"this_property": ["r²SCAN+SOC single point with band energies (30 atoms, 36 k-points, bands at 37 k-points): 4 s on one H100 GPU.", "r²SCAN+SOC single point with band energies, 2 runs (30 atoms, 36 k-points): 62 s (bands at 48 k-points) and 77 s (bands at 67 k-points) on 16 vCPUs (AMD EPYC).", "BoltzTraP2, band interpolation and Boltzmann transport (30 atoms, 20 bands, 124 irreducible k-points): 5 s on 4 vCPUs (Intel Xeon).", "BoltzTraP2, band interpolation and search for valleys (30 atoms, 20 bands, 124 irreducible k-points): 3 s on 4 vCPUs (AMD EPYC).", "Together these used 38 vCPU-minutes and 4 s of an H100."]}}